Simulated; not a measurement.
{"formula": "Sr2LuNbO6", "space_group": "P2_1/c", "property": "refractive index and optical absorption", "method": {"name": "r²SCAN by independent particles, moved to HSE06's gap, without excitons, local fields, phonons or spin–orbit coupling", "program": "dft", "known_error": "In our tests on 54 crystals with direct gaps over 1.2 eV, it missed the refractive index measured below the gap by 3% on average, while Abbe numbers were about a quarter too high, and absorption near the edge was often only half the measured."}, "notes": ["r²SCAN puts lutetium's filled 4f level too high, so it may form the valence top here or mix into it, where a real crystal's doesn't.", "The onsets share the error of HSE06's gap. In our tests on 35 oxides of early transition metals to which it gave over 4 eV, HSE06's gap was always wider than the measured one, mostly an edge of absorption, by 1.0 eV on average.", "The remaining notes are on the crystal's structure and ground state.", "In a wide-gap oxide of Ti, V, Nb, Ta, Mo or W, the gap in r²SCAN is typically 0 to 15% below the measured edge of absorption, by our tests."], "caution": "The crystal's structure or ground state is in some doubt; see the notes after the results.", "values": {"refractive_index_at_long_wavelengths": 2.02, "electronic_permittivity": 4.07, "refractive_index_at_589_nm": 2.06, "birefringence_at_long_wavelengths": 0.008, "birefringence_at_589_nm": 0.009, "abbe_number": 33, "onset_of_direct_absorption_at_1_per_μm_eV": 4.98, "onset_above_band_gap_eV": 0.11, "onset_of_direct_absorption_at_10_per_μm_eV": 5.11, "direct_absorption_at_589_nm_per_μm": 0, "efficiency_of_an_ideal_solar_cell_0.5_μm_thick_by_direct_absorption_percent": 0.0}, "structure": {"cell": {"a": 5.774, "b": 5.826, "c": 10.004, "beta": 125.1}, "sites": [["Sr", "4e", 0.2569, 0.0327, 0.7498], ["Lu", "2a", 0, 0, 0], ["Nb", "2d", 0.5, 0, 0.5], ["O", "4e", 0.1878, 0.0193, 0.2625], ["O", "4e", 0.2648, 0.7023, 0.0383], ["O", "4e", 0.3402, 0.2255, 0.0407]], "relaxed_in": "r²SCAN", "starting_structure": "a calculated one from the Materials Project"}, "ground_state": {"method": "r²SCAN", "program": "dft", "energy_above_hull_meV_per_atom": 0, "magnetic_order": "none"}, "notes_on_the_results": {"notes": ["Every transition is moved up by 1.25 eV, which makes the least direct gap 4.88 eV, as in HSE06. That is also its band gap.", "The transition across r²SCAN's least direct gap, at Γ, is weak: its Kane energy 2|p|²/m is 0.20 eV, as a mean over polarisations. The first transition at that point whose mean Kane energy is 1 eV or more lies 0.16 eV higher.", "The polarisations' onsets lie close together: their spread, from where one reaches 1 per μm to where all do, is 0.07 eV.", "Up to 12 eV, the mean ε₂, smoothed, has peaks of 5.7 at 6.5 eV, 5.7 at 9.2 eV and 5.1 at 10.4 eV.", "The remaining notes are on the crystal's structure and ground state.", "Learned potentials relaxed some other structures of this formula and put them higher, and DFT didn't calculate them, so one may still be lower."]}, "run_times": {"this_property": ["HSE06 single point with band energies (20 atoms, 24 k-points, bands at 6 k-points): 36 s on 16 vCPUs (AMD EPYC).", "r²SCAN single point with independent-particle optics, 2 runs (20 atoms, 75 k-points): 42 s (1 k-point for the optics, 75 empty bands) and 12 min (100 empty bands) on 4 vCPUs (AMD EPYC).", "Together these used 61 vCPU-minutes."]}}